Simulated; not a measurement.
{"formula": "TiSi2O6", "space_group": "Pbca", "property": "relaxed structure and formation energy", "method": {"name": "r²SCAN", "program": "dft", "known_error": "On oxides and halides in our tests, it missed measured formation enthalpies by 0.07 eV per atom and volumes by 1% on average. Its competing phases and elements may have used any of our builds. Put on one zero, their energies agreed within 0.13 meV per atom in nine of ten, but about one magnetic run in fifty ended in another state."}, "notes": ["The hull is built from a list of measured and predicted phases of these elements, in the same method. Most of those were relaxed by a learned potential and then loosely by DFT, which in a few left the potential's cell as it was.", "In our tests the cohesive energies of 22 transition metals missed by 0.4 eV per atom on average, and a compound carries its elements' errors in proportion.", "A label such as Si1 counts that element's sites, in the structure's order.", "The formation energy is relative to ω-Ti (lower in r²SCAN than its usual form), diamond Si and O₂ molecules.", "The relaxed crystal is itself among the listed phases, one from the Materials Project.", "In a wide-gap oxide of Ti, V, Nb, Ta, Mo or W, the gap in r²SCAN is typically 0 to 15% below the measured edge of absorption, by our tests."], "caution": "Some of these results are doubtful; see the notes after them.", "values": {"formation_energy_eV_per_atom": -3.095, "energy_above_hull_meV_per_atom": 28, "cohesive_energy_eV_per_atom": 6.55, "band_gap_eV": 3.84, "gap_is_direct": false, "least_direct_gap_eV": 3.88, "density_g_per_cm3": 3.19, "volume_Å3_per_atom": 11.56, "magnetic_order": "none", "dimensions_of_bonding": 3, "is_polar": false, "nearest_neighbours_Å": {"Si–O": 1.6, "Ti–O": 1.82}, "neighbours": {"Ti": "6 O at 1.82 to 2.13 Å [TiO₆ octahedron, uneven bonds, angles 75 to 102°]", "Si1 and Si2": "4 O at 1.60 to 1.65 Å [SiO₄ tetrahedron, angles 105 to 115°]", "O1 and O6": "1 Si at 1.62 Å and 1 Ti at 1.82 to 1.83 Å (Si–O–Ti 147 to 151°)", "O2 and O5": "1 Si at 1.65 Å and 2 Ti at 1.99 to 2.13 Å", "O3 and O4": "2 Si at 1.60 to 1.61 Å (140° apart)"}, "shortest_distances_of_other_pairs_Å": {"Si–Si": 3.02, "Ti–Si": 3.18, "Ti–Ti": 3.26}, "lowest_mixture_of_other_formulas": [{"formula": "SiO2", "space_group": "P3_221", "share_of_atoms": 0.667, "formation_energy_eV_per_atom": -3.021, "structure_is_from": "the Materials Project"}, {"formula": "TiO2", "space_group": "I4_1/amd", "share_of_atoms": 0.333, "formation_energy_eV_per_atom": -3.326, "structure_is_from": "the Materials Project"}], "energy_above_that_mixture_meV_per_atom": 28}, "structure": {"cell": {"a": 5.283, "b": 18.02, "c": 8.744}, "sites": [["Ti", "8c", 0.1063, 0.126, 0.1407], ["Si", "8c", 0.0595, 0.7251, 0.6655], ["Si", "8c", 0.2096, 0.0239, 0.8336], ["O", "8c", 0.0218, 0.6944, 0.4927], ["O", "8c", 0.0763, 0.6837, 0.1779], ["O", "8c", 0.0437, 0.5544, 0.747], ["O", "8c", 0.177, 0.1955, 0.7351], ["O", "8c", 0.2045, 0.5671, 0.3184], ["O", "8c", 0.2167, 0.0552, 0.0075]], "relaxed_in": "r²SCAN", "before_relaxation": {"source": "a calculated one from the Materials Project", "space_group": "Pbca", "cell": {"a": 5.324, "b": 18.213, "c": 8.889}, "sites": [["Ti", "8c", 0.1179, 0.1262, 0.1382], ["Si", "8c", 0.0528, 0.7249, 0.6668], ["Si", "8c", 0.1935, 0.0244, 0.8316], ["O", "8c", 0.0098, 0.6941, 0.4954], ["O", "8c", 0.0685, 0.6842, 0.1806], ["O", "8c", 0.0735, 0.555, 0.7318], ["O", "8c", 0.1802, 0.1949, 0.7317], ["O", "8c", 0.1881, 0.5664, 0.3152], ["O", "8c", 0.2261, 0.0565, 0.0026]]}}, "notes_on_the_results": {"notes": ["DFT reaches this structure both by itself and after a learned potential has taken the relaxation's first steps. No distortion of lower symmetry was looked for, except any that an order of spins or orbitals brings, so the crystal may be unstable against one.", "Through its 6 O, Ti shares edges with 2 Ti, and corners with 6 Si. Through its 4 O, each Si shares corners with 3 Ti and 2 Si (Si–O–Si 140°).", "The TiO₂ in the mixture lies 14 meV per atom below its usual form, which is in space group P4_2/mnm (COD 9001681).", "Another structure of this formula, one from the Materials Project in space group C2/c, lies 4 meV per atom below the crystal, which counts as a tie, and has nearly the same volume.", "No moments survive from a start with parallel spins.", "The band gap is indirect, from Γ to the zone-boundary point k = (0, 0, 0.5). The least direct gap lies at Γ. Here k is in the reciprocal axes of the conventional cell."]}, "run_times": {"relaxation_and_ground_state": ["The learned potential PET-MAD, first guess at the structure, which DFT may not use (72 atoms): 21 s on 4 vCPUs (AMD EPYC).", "r²SCAN single point, 3 runs (72 atoms): from 14 s (12 k-points, spin-polarised) to 24 s (48 k-points) on 16 vCPUs (AMD EPYC), summing to 54 s.", "r²SCAN relaxation, 2 runs (72 atoms, 6 steps): 12 s (8 k-points) and 17 s (12 k-points) on 16 vCPUs (AMD EPYC).", "r²SCAN single point with band energies, 2 runs (72 atoms, 12 k-points): 15 s (bands at 8 k-points) and 22 s (bands at 22 k-points) on 16 vCPUs (AMD EPYC).", "Together these used 33 vCPU-minutes."]}}